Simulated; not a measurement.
{"formula": "Th2Ru6C5", "space_group": "P4/mbm", "property": "plasma frequency and Fermi velocity", "method": {"name": "r²SCAN", "program": "The DFT code and BoltzTraP2 26.3.1", "known_error": "In our tests on 28 metals, its plasma frequencies missed the measured ones by 13% in the median and were mostly too high, most of all in the magnets Fe and FeSn, at 1.7 and 2.6 times the measured."}, "notes": ["BoltzTraP2 interpolated the bands from 417 irreducible k-points. The sums over the Fermi surface are at 300 K, without spin–orbit coupling. The plasma frequency is Drude's, unscreened. All electrons are taken to have one mean free path λ, which isn't calculated. Correlations that make electrons heavier are left out."], "structure": {"cell": {"a": 9.103, "c": 4.179}, "sites": [["Th", "4g", 0.1736, 0.6736, 0], ["Ru", "2a", 0, 0, 0], ["Ru", "2c", 0, 0.5, 0.5], ["Ru", "8j", 0.0714, 0.2115, 0.5], ["C", "2b", 0, 0, 0.5], ["C", "8k", 0.374, 0.874, 0.1712]], "relaxed_in": "r²SCAN", "starting_structure": "a measured one from the Crystallography Open Database"}, "values": {"plasma_frequency_eV": 2.86, "rms_fermi_velocity_1e5_m_per_s": 2.83, "resistivity_times_mean_free_path_1e-16_ohm_m2": 18.8, "lowest_plasma_frequency_eV": 2.47, "highest_plasma_frequency_eV": 3.53, "resistivity_times_mean_free_path_along_best_axis_1e-16_ohm_m2": 13.2, "resistivity_times_mean_free_path_along_worst_axis_1e-16_ohm_m2": 23.8}, "ground_state": {"method": "r²SCAN", "program": "dft", "energy_above_hull_meV_per_atom": 0, "magnetic_order": "none"}, "notes_on_the_results": {"notes": ["The plasma frequency is 2.47 eV in the ab plane and 3.53 along c, with a root mean square of 2.86. On their own k-mesh, these sums have 0.52 states per eV and atom at the Fermi level.", "The resistivity times λ is 23.8 × 10⁻¹⁶ Ω m² in the ab plane and 13.2 along c, with a harmonic mean of 18.8."]}, "run_times": {"this_property": ["r²SCAN single point with band energies, 7 runs (26 atoms, 126 k-points): from 16 s (bands at 36 k-points) to 87 s (bands at 320 k-points) on 16 vCPUs (AMD EPYC), summing to 5.8 min.", "BoltzTraP2, band interpolation and Boltzmann transport, 4 runs (26 atoms, 12 bands): from 3 s (72 irreducible k-points) to 4 s (417 irreducible k-points) on 4 vCPUs (AMD EPYC), summing to 15 s.", "Together these used 93 vCPU-minutes."]}}